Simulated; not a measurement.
{"formula": "LiNi2O4", "space_group": "Imma", "property": "relaxed structure and formation energy", "method": {"name": "r²SCAN+U (U = 2.4 eV on Ni)", "program": "dft", "known_error": "On oxides and halides with a U in our tests, it missed measured formation enthalpies by 0.03 eV per atom and volumes by 1% on average. Its competing phases and elements may have used any of our builds. Put on one zero, their energies agreed within 0.13 meV per atom in nine of ten, but about one magnetic run in fifty ended in another state."}, "notes": ["A learned potential took the relaxation's first steps, and DFT finished it. No distortion of lower symmetry was looked for, except any that an order of spins or orbitals brings, so the crystal may be unstable against one.", "The hull is built from a list of measured and predicted phases of these elements, in the same method. Most of those were relaxed by a learned potential and then loosely by DFT, which in a few left the potential's cell as it was.", "The energies of the metals with a U, and of O₂, F₂ and Cl₂, each have a shift that is fitted to measured formation enthalpies.", "A label such as Ni1 counts that element's sites, in the structure's order.", "The formation energy is relative to bcc Li, Ni's fitted energy and O₂'s fitted energy.", "The relaxed crystal is itself among the listed phases, one from the Materials Project.", "In our tests on oxides, the gap in r²SCAN with a U missed measured ones by 0.5 eV on average, and was about as often too wide as too narrow.", "r²SCAN+U can choose the wrong magnetic order, or give one to a crystal that really has none."], "caution": "Some of these results are doubtful; see the notes after them.", "structure": {"cell": {"a": 5.569, "b": 5.575, "c": 8.325}, "sites": [["Li", "4e", 0, 0.25, 0.6379], ["Ni", "4a", 0, 0, 0], ["Ni", "4c", 0.25, 0.25, 0.25], ["O", "8h", 0, 0.0256, 0.2238], ["O", "8i", 0.2223, 0.25, 0.0009]], "relaxed_in": "r²SCAN+U (U = 2.4 eV on Ni)", "before_relaxation": {"source": "a calculated one from the Materials Project", "space_group": "P-1", "cell": {"a": 5.642, "b": 5.685, "c": 5.737, "alpha": 119.16, "beta": 91.46, "gamma": 118.47}, "sites": [["Li", "2i", 0.3872, 0.7651, 0.6307], ["Ni", "1a", 0, 0, 0], ["Ni", "1b", 0, 0, 0.5], ["Ni", "1c", 0, 0.5, 0], ["Ni", "1e", 0.5, 0.5, 0], ["O", "2i", 0.1991, 0.958, 0.2278], ["O", "2i", 0.2455, 0.4787, 0.2081], ["O", "2i", 0.2461, 0.5042, 0.7854], ["O", "2i", 0.2556, 0.0448, 0.7567]]}}, "values": {"formation_energy_eV_per_atom": -1.23, "energy_above_hull_meV_per_atom": 0, "band_gap_eV": 0.45, "gap_is_direct": false, "least_direct_gap_eV": 0.85, "density_g_per_cm3": 4.84, "volume_Å3_per_atom": 9.23, "magnetic_order": "ferromagnetic", "kind_of_order_is_decided_in_this_method": true, "net_moment_μB_per_formula_unit": 1.0, "dimensions_of_bonding": 3, "is_polar": false, "nearest_neighbours_Å": {"Ni–O": 1.86, "Li–O": 1.92}, "neighbours": {"Li": "4 O (2 at 1.92 and 2 at 1.93 Å) [LiO₄ tetrahedron]", "Ni1": "6 O (4 at 1.86 and 2 at 1.87 Å) [NiO₆ octahedron, angles 83 to 97°]", "Ni2": "6 O (4 at 1.88 and 2 at 2.08 Å) [NiO₆ octahedron, uneven bonds, angles 80 to 100°]", "O1": "3 Ni (1 at 1.87 and 2 at 1.88 Å) and 1 Li at 1.92 Å", "O2": "3 Ni (2 at 1.86 and 1 at 2.08 Å) and 1 Li at 1.93 Å"}, "shortest_distances_of_other_pairs_Å": {"Ni–Ni": 2.78, "Li–Ni": 3.25, "Li–Li": 3.35}, "lowest_mixture_of_other_formulas": [{"formula": "Ni7O8", "space_group": "Fm-3m", "share_of_atoms": 0.459, "formation_energy_eV_per_atom": -1.166, "structure_is_from": "our own calculations"}, {"formula": "Li2NiO3", "space_group": "C2/m", "share_of_atoms": 0.429, "formation_energy_eV_per_atom": -1.604, "structure_is_from": "the Materials Project"}, {"formula": "O2", "share_of_atoms": 0.112}], "energy_above_that_mixture_meV_per_atom": -8}, "notes_on_the_results": {"notes": ["The crystal's relaxation began in space group P-1 with 14 atoms in the primitive cell, and ended within 0.03 Å of the higher symmetry of space group Imma.", "Through its 4 O, Li shares corners with 12 Ni. Through its 6 O, each Ni shares edges with 6 Ni, and corners with 6 Li.", "Another structure of this formula, one from the Materials Project in space group P4_332, lies 3 meV per atom below the crystal, which counts as a tie, and has nearly the same volume.", "Occupations of the d shells' natural orbitals, out of 1 for each spin, with U = 2.4 eV on Ni: Ni2, majority 1.00, 0.99 × 3, 0.59 and minority 1.00, 0.99 × 2, 0.36, 0.26; Ni1, 1.00 × 2, 0.99, 0.54, 0.52 in both spins.", "The electrons with a U may settle in several states, and this is the lowest that a search found in this cell.", "The band gap is indirect, from Γ to a point near k = (0.41, 0.5, 0.5). Both edges of the gap belong to the majority spin. The least direct gap within one spin lies at a point near k = (0.41, 0.36, 0.42). Here k is in the reciprocal axes of the conventional cell."]}, "run_times": {"relaxation_and_ground_state": ["The learned potential PET-OMat, first guess at the structure, which DFT may not use (14 atoms): 8 s on 4 vCPUs (Intel Xeon).", "r²SCAN+U single point, 14 runs (14 atoms): from 10 s (5×5×5 k-mesh, light settings) to 35 s (5×5×5 k-mesh, spin-polarised, light settings) on 4 vCPUs (Intel Xeon), summing to 5.0 min.", "r²SCAN+U single point, 9 runs (spin-polarised): from 12 s (28 atoms, 64 k-points, light settings) to 56 s (56 atoms, 32 k-points, light settings) on 16 vCPUs (Intel Xeon), summing to 4.5 min.", "r²SCAN+U search for the lowest filling of the orbitals, 3 runs (14 atoms, spin-polarised, light settings): from 22 s (16 k-points) to 44 s (3×3×3 k-mesh) on 4 vCPUs (Intel Xeon), summing to 92 s.", "r²SCAN+U relaxation, 3 runs (14 atoms, spin-polarised): from 39 s (150 k-points, 10 steps) to 93 s (7×7×7 k-mesh, 10 steps) on 16 vCPUs (Intel Xeon), summing to 2.9 min.", "r²SCAN+U single point with band energies, 3 runs (14 atoms, 300 k-points, spin-polarised): from 12 s (bands at 15 k-points) to 29 s (bands at 176 k-points) on 16 vCPUs (Intel Xeon), summing to 61 s.", "Together these used 2.7 vCPU-hours."]}}